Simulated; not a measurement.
{"formula": "Ti8Sn2Sb", "space_group": "C2/m", "property": "Mössbauer parameters", "of": {"nucleus": "119Sn"}, "method": {"name": "r²SCAN", "program": "dft", "known_error": "In our tests its isomer shifts missed 27 measured ones by 0.12 mm/s on average, and its splittings were typically a quarter off, and too large for tin(II)."}, "notes": ["The parameters are for atoms at rest. Velocities are for the γ ray of 23.87 keV. The splitting has the sign of eQVzz, for the excited level's tabulated quadrupole moment Q of −132 mb (Stone, IAEA, INDC(NDS)-0833, 2021).", "The hyperfine field rests on the calculated magnetic order, leaves out its orbital and dipolar parts, and isn't given as a value. At Sb in Pd₂MnSb it was 15% too large (Phys. Rev. C 13, OSTI 7362589).", "The isomer shift is against CaSnO₃ or SnO₂, from the density at the nucleus by a straight line that is fitted to the measured shifts of 27 sites. How well it ranks similar crystals hasn't been tested.", "Spin–orbit coupling is left out, which can move the gradients at and beside Sn and Sb. In our tests it moved some heavy elements' by next to nothing, and Bi's in Bi₂Se₃ by over half.", "The gradients are those of the magnetic state, whose order, uneven filling of the orbitals or slight distortion can give a site a gradient or an asymmetry that the structure's symmetry forbids.", "The remaining notes are on the crystal's structure and ground state.", "r²SCAN can give a metal moments that are too large, or that the real one lacks, and can choose the wrong order."], "values": {"sites": {"Sn": {"isomer_shift_mm_per_s": 1.58, "quadrupole_splitting_mm_per_s": -0.39, "Vzz_1e21_V_per_m2": 4.72, "asymmetry": 0.14, "Vzz_axis": "at 29° to its shortest bond (to Ti)", "contact_hyperfine_field_T": null}}}, "structure": {"cell": {"a": 16.027, "b": 4.758, "c": 5.295, "beta": 94.31}, "sites": [["Ti", "4i", 0.0888, 0, 0.5352], ["Ti", "4i", 0.1731, 0, 0.1029], ["Ti", "4i", 0.2664, 0, 0.6664], ["Ti", "4i", 0.4542, 0, 0.7289], ["Sn", "4i", 0.3507, 0, 0.2088], ["Sb", "2a", 0, 0, 0]], "relaxed_in": "r²SCAN", "starting_structure": "a calculated one from the Alexandria database"}, "ground_state": {"method": "r²SCAN", "program": "dft", "energy_above_hull_meV_per_atom": 47, "magnetic_order": "antiferromagnetic"}, "notes_on_the_results": {"notes": ["At Sn the calculation gives a contact hyperfine field of size 6.2 T.", "By Löwdin's projections, Sn's valence shell holds 1.39 s and 3.36 p electrons, of which the p orbital along the axis of Vzz holds 1.08 electrons, and the two across it 1.14 each on average. These counts move charge from anions to cations, so they compare only between sites with like neighbours, and to about 0.03 electron. In our tests an imbalance of under 0.2 electron followed the gradient poorly. In a few test crystals an s electron was worth about +3.6 mm/s of shift, and a p electron −0.4."]}, "run_times": {"this_property": ["r²SCAN single point with electric field gradients, 2 runs (11 atoms, spin-polarised): 90 s (450 k-points) and 2.6 min (972 k-points) on 16 vCPUs (AMD EPYC).", "r²SCAN single point (11 atoms, 450 k-points, spin-polarised): 1.8 min on 16 vCPUs (AMD EPYC).", "Together these used 94 vCPU-minutes."]}}